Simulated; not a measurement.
{"formula": "BaSn2S5", "space_group": "Pccn", "property": "relaxed structure and ground state", "method": {"name": "revPBE", "program": "dft", "in_general": "The crystal is relaxed with density functional theory in a plane-wave PAW code, using revPBE, a GGA functional, with spin. DFT starts from a learned potential's guess (PET-MAD or PET-OMat) where that lies near the starting structure, and from the starting structure too where the guess goes far. A few collinear magnetic orders are tried wherever a moment survives, and the relaxation keeps the starting symmetry unless such an order lowers it. All this is at 0 K, for perfectly ordered crystals, without zero-point energy, spin–orbit coupling, a Hubbard U or long-range dispersion forces."}, "values": {"volume_Å3_per_atom": 28.13, "density_g_per_cm3": 3.95, "formation_energy_eV_per_atom": -0.794, "band_gap_eV": 1.61, "least_direct_gap_eV": 1.7, "magnetic_order": "none"}, "structure": {"cell": {"a": 6.795, "b": 10.953, "c": 12.096}, "sites": [["Ba", "4c", 0.25, 0.25, 0.2017], ["Sn", "8e", 0.2469, 0.5584, 0.4761], ["S", "4d", 0.25, 0.75, 0.3575], ["S", "8e", 0.0502, 0.5229, 0.6439], ["S", "8e", 0.0713, 0.1312, 0.4333]], "relaxed_in": "revPBE", "starting_structure": "a measured one from the Crystallography Open Database", "before_relaxation": {"space_group": "Pccn", "cell": {"a": 6.674, "b": 10.607, "c": 11.394}, "sites": [["Ba", "4c", 0.25, 0.25, 0.198], ["Sn", "8e", 0.2465, 0.5596, 0.4728], ["S", "4d", 0.25, 0.75, 0.3455], ["S", "8e", 0.0501, 0.5292, 0.6492], ["S", "8e", 0.0702, 0.1349, 0.4349]]}}, "measured": ["Measured at an unlisted temperature: a = 6.674 Å, b = 10.607 Å and c = 11.394 Å (Luo et al., Inorganic Chemistry, 2012; COD 4331672). The relaxed volume is 11.6% larger. In the measured cell, the relaxed fractional coordinates put every atom within 0.14 Å of its measured place."], "notes_on_the_results": {"notes": ["Relaxed BaSn₂S₅: space group Pccn, 32 atoms in the primitive cell, 28.13 Å³ per atom, 3.95 g/cm³", "Neighbours: Ba has 10 S at 3.32 to 3.72 Å. Sn has 5 S at 2.46 to 2.64 Å [SnS₅ trigonal bipyramid]. S1 has 2 Sn at 2.54 Å (111° apart) and 2 Ba at 3.47 Å. S2 has 2 Sn at 2.46 and 2.64 Å (91° apart) and 2 Ba at 3.36 and 3.72 Å. S3 has 2 Sn at 2.47 and 2.59 Å (94° apart) and 2 Ba at 3.32 and 3.70 Å. The shortest Sn–Sn distance is 3.64 Å.", "Formation energy: −0.794 eV per atom, from bcc Ba (space group Im-3m), grey Sn (space group Fd-3m) and orthorhombic S₈ (space group Fddd).", "Magnetism: no moments survive from a start with parallel spins.", "Band gap (revPBE): 1.61 eV, indirect, from a point near k = (0, 0, 0.33) to Γ. At their nearest, the two edges' k-points lie 0.17 Å⁻¹ apart. The least direct gap is 1.70 eV, at Γ. Here k is in the reciprocal axes of the conventional cell."]}, "run_times": {"this_calculation": ["The learned potential PET-MAD, first guess at the structure, which DFT may not use (32 atoms): 12 s on 4 vCPUs (AMD EPYC).", "revPBE single point (32 atoms, 12 k-points, spin-polarised): 52 s on 4 vCPUs (AMD EPYC).", "revPBE single point (32 atoms, 54 k-points): 9 s on 16 vCPUs (AMD EPYC).", "revPBE relaxation (32 atoms, 12 k-points, 8 steps): 21 s on 16 vCPUs (Intel Xeon).", "revPBE single point with band energies, 2 runs (32 atoms, 12 k-points): 15 s (bands at 40 k-points) and 19 s (bands at 28 k-points) on 16 vCPUs (AMD EPYC).", "revPBE single point with band energies (32 atoms, 12 k-points, bands at 7 k-points): 34 s on 4 vCPUs (AMD EPYC).", "Together these used 24 vCPU-minutes."]}}